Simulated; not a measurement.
{"formula": "Ba2MgAu3Al4", "space_group": "P-4m2", "property": "orbital make-up of the electronic states", "method": {"name": "r²SCAN, with Löwdin's projections of the states", "program": "our DFT code", "known_error": "In our tests on 61 crystals, our DFT code and VASP agreed within 0.05 eV on a centre and 1 point on a share nine times in ten, but another choice of orbitals often changes a share by 10 to 60% of itself, and typically moves a centre by 0.1 eV, or by 0.3 for an early metal's d and 0.7 for a metal's p."}, "notes": ["Our DFT code projects the states on free atoms' orbitals, made orthogonal by Löwdin's method, and our own script averages over energy, so counts and shares are approximate.", "A shell's centre is the mean energy of the middle 80% of its filled states, over all its element's atoms, and its marks are the means around their 10% and 90% points. Its count includes its share of the bonds, so a formally empty shell has one too.", "Energies are from the Fermi level, and states are counted down to −12 eV, or −17 for Ba 5p and Al 3p. A shell may have gaps between its marks, so its centre is a mean and needn't be a level. Weight in a distant band can pull a mark far out, and the centre too.", "Densities of states are of both spins, and are converged to about 5%, except beside narrow peaks and in dips. Those at the Fermi level are averaged over about 0.1 eV, so beside a steep edge they take in its tail.", "The rest of the states lies in shells that aren't named, such as most elements' outer s, or in no orbital, as between the atoms. Most metals' empty p shells aren't projected on, so their neighbours' counts and shares take in part of that weight.", "The empty d shell of Ba is projected on for the shares, and not for the counts.", "The d shell of Ba is wide enough to take in part of the neighbours' states, so its weight at the Fermi level can be too high.", "These states are calculated without spin–orbit coupling, which would split Au 5d and Ba 5p."], "values": {"filled_shells": {"Ba 5p": {"electrons_per_atom": 6.0, "centre_eV": -13.28, "lower_mark_eV": -13.4, "upper_mark_eV": -12.3}, "Au 5d": {"electrons_per_atom": 9.6, "centre_eV": -5.03, "lower_mark_eV": -5.9, "upper_mark_eV": -4.0}, "Al 3p": {"electrons_per_atom": 2.6, "centre_eV": -2.36, "lower_mark_eV": -6.8, "upper_mark_eV": -0.2}}, "states_at_the_fermi_level_per_eV_per_atom": 0.57, "mean_states_per_eV_per_atom_in_ranges_from_the_fermi_level": {"−1.5 to 0 eV": 0.52, "−0.3 to 0 eV": 0.64, "0 to 0.3 eV": 0.51, "0 to 1.5 eV": 0.38}, "shares_at_the_fermi_level_percent": {"Al 3p": 55, "Ba 5d": 26, "Au 5d": 5, "the rest": 13}, "states_at_the_fermi_level_per_eV_per_atom_of_its_element": {"Ba 5d": 0.75, "Au 5d": 0.098, "Al 3p": 0.8}}, "structure": {"cell": {"a": 4.604, "c": 11.037}, "sites": [["Ba", "2g", 0, 0.5, 0.2547], ["Mg", "1a", 0, 0, 0], ["Au", "1b", 0.5, 0.5, 0], ["Au", "2g", 0, 0.5, 0.6186], ["Al", "1c", 0.5, 0.5, 0.5], ["Al", "1d", 0, 0, 0.5], ["Al", "2g", 0, 0.5, 0.8603]], "relaxed_in": "r²SCAN", "starting_structure": "a calculated one from the Alexandria database"}, "ground_state": {"method": "r²SCAN", "program": "our DFT code", "energy_above_hull_meV_per_atom": 88, "magnetic_order": "none"}, "notes_on_the_results": {"notes": ["Within 1.5 eV of the Fermi level the density of states, per eV and atom and averaged over about 0.1 eV, is highest (0.72) at −0.30 eV. It stays above half of that from −1.38 to +0.72 eV. Within 1.5 eV of the Fermi level it is lowest (0.22) at the upper end of that range."]}, "run_times": {"this_property": ["Our DFT code, r²SCAN single point with density of states, 2 runs (10 atoms, 256 k-points, 1,176-point k-mesh for the density of states): 29 to 34 s each on 16 vCPUs (AMD EPYC).", "Of these, the runs added for the analysis of the shells (methods run: r²SCAN) used 7.7 vCPU-minutes.", "Of these, the runs added for the analysis of the Fermi level (methods run: r²SCAN) used 9.1 vCPU-minutes.", "A calculation may also rest on runs that weren't added for it."]}}